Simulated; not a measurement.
{"formula": "NiCu4", "space_group": "R-3m", "property": "plasma frequency and Fermi velocity", "method": {"name": "r²SCAN", "program": "The DFT code and BoltzTraP2 26.3.1", "known_error": "In our tests on 28 metals, its plasma frequencies missed the measured ones by 13% in the median and were mostly too high, most of all in the magnets Fe and FeSn, at 1.7 and 2.6 times the measured."}, "notes": ["BoltzTraP2 interpolated the bands from 420 irreducible k-points. The sums over the Fermi surface are at 300 K, without spin–orbit coupling. The plasma frequency is Drude's, unscreened. All electrons are taken to have one mean free path λ, which isn't calculated. Correlations that make electrons heavier are left out.", "These are the figures of the magnetic order that is given, and can change much with that order."], "caution": "The crystal's structure or ground state is in some doubt; see the notes after the results.", "values": {"plasma_frequency_eV": 7.2, "rms_fermi_velocity_1e5_m_per_s": 7.46, "resistivity_times_mean_free_path_1e-16_ohm_m2": 7.48, "lowest_plasma_frequency_eV": 6.54, "highest_plasma_frequency_eV": 7.5, "resistivity_times_mean_free_path_along_best_axis_1e-16_ohm_m2": 6.75, "resistivity_times_mean_free_path_along_worst_axis_1e-16_ohm_m2": 9.51, "spin_polarisation_of_current_percent": 18}, "structure": {"cell": {"a": 2.51, "c": 30.779}, "sites": [["Ni", "3a", 0, 0, 0], ["Cu", "6c", 0, 0, 0.2004], ["Cu", "6c", 0, 0, 0.3991]], "relaxed_in": "r²SCAN", "starting_structure": "a calculated one from the Alexandria database"}, "ground_state": {"method": "r²SCAN", "program": "dft", "energy_above_hull_meV_per_atom": 14, "magnetic_order": "ferromagnetic", "kind_of_order_is_decided_in_this_method": false}, "notes_on_the_results": {"notes": ["The plasma frequency is 7.50 eV in the ab plane and 6.54 along c, with a root mean square of 7.20.", "The resistivity times λ is 6.75 × 10⁻¹⁶ Ω m² in the ab plane and 9.51 along c, with a harmonic mean of 7.48.", "The mean plasma frequency is 5.52 eV for the majority spin and 4.62 eV for the minority spin, which add in squares. In these sums the two spins have 0.16 and 0.23 states per eV and atom, with root-mean-square velocities of 8.90 and 6.26 × 10⁵ m/s. With one relaxation time, the current's spin polarisation is 18%, in favour of the majority spin.", "The remaining notes are on the crystal's structure and ground state.", "The magnetic order is undecided, since the lowest states are too close to rank with confidence. DFT often gives a metal weak moments that the real one lacks, so this one's may not be real."]}, "run_times": {"this_property": ["r²SCAN single point with band energies (5 atoms, 1,600 k-points, bands at 160 k-points, spin-polarised): 26 s on 4 vCPUs (AMD EPYC).", "r²SCAN single point with band energies, 2 runs (5 atoms, 1,600 k-points, spin-polarised): 10 s (bands at 420 k-points) and 14 s (bands at 320 k-points) on 16 vCPUs (AMD EPYC).", "BoltzTraP2, band interpolation and Boltzmann transport, 2 runs (5 atoms, 12 bands): 24 s (420 irreducible k-points) and 25 s (160 irreducible k-points) on 4 vCPUs (Intel Xeon).", "Together these used 11 vCPU-minutes."]}}